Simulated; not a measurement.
{"formula": "SrYAuTe2Se", "space_group": "Cmcm", "property": "effective masses", "method": {"name": "r²SCAN+rVV10 without spin–orbit coupling or phonons, as the bare bands' conductivity masses, averaged over each edge's carriers at 300 K", "program": "The DFT code and BoltzTraP2 26.3.1", "known_error": "In our tests against HSE06 with spin–orbit coupling, r²SCAN's mean masses were 8% off for the electrons of 12 semiconductors and 13% off for the holes of nine, which were mostly too light."}, "notes": ["A carrier's mass is the harmonic mean over directions.", "The distance to the next band is the least at one k-point, among the states within 0.1 eV of the edge.", "Spin–orbit coupling on its heavy atoms can change the masses markedly.", "Coordinates of k are in the reciprocal axes of the conventional cell.", "The remaining notes are on the crystal's structure and ground state.", "Without spin–orbit coupling, a narrow gap in r²SCAN+rVV10 of a compound of Sb, Te, Hg or Tl can be too wide as well as too narrow.", "With spin–orbit coupling a gap in r²SCAN+rVV10 is usually too narrow, so it needn't be nearer the real one than the gap without."], "structure": {"cell": {"a": 4.325, "b": 14.495, "c": 10.779}, "sites": [["Sr", "4c", 0, 0.2606, 0.25], ["Y", "4a", 0, 0, 0], ["Au", "4c", 0, 0.5267, 0.25], ["Te", "8f", 0, 0.3523, 0.5553], ["Se", "4c", 0, 0.9185, 0.25]], "relaxed_in": "r²SCAN+rVV10", "starting_structure": "a calculated one from the Open Quantum Materials Database"}, "values": {"electron_mass_mₑ": 0.7, "electron_masses_by_direction_mₑ": {"along a": 0.4, "along c": 0.98, "along b": 1.4}, "electron_density_of_states_mass_mₑ": 0.98, "effective_density_of_conduction_states_at_300_K_per_cm3": 2.4e+19, "conduction_bottom_at": "zone-boundary point k = (0, 1, 0)", "distance_to_the_next_conduction_band_eV": 0.1, "hole_mass_mₑ": 0.39, "hole_masses_by_direction_mₑ": {"along a": 0.19, "along b": 0.57, "along c": 1.3}, "hole_density_of_states_mass_mₑ": 0.49, "effective_density_of_valence_states_at_300_K_per_cm3": 8.6e+18, "valence_top_at": "Γ", "distance_to_the_next_valence_band_eV": 0.08}, "ground_state": {"method": "r²SCAN+rVV10", "program": "dft", "energy_above_hull_meV_per_atom": 63, "magnetic_order": "none"}, "run_times": {"this_property": ["r²SCAN+rVV10 single point with band energies, 6 runs (12 atoms, 48 k-points): from 8 s (bands at 42 k-points) to 48 s (bands at 117 k-points) on 16 vCPUs (AMD EPYC), summing to 2.3 min.", "BoltzTraP2, band interpolation and Boltzmann transport (12 atoms, 6 bands, 572 irreducible k-points): 13 s on 4 vCPUs (AMD EPYC).", "Together these used 37 vCPU-minutes."]}}